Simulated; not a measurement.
{"formula": "La2AgAu3Si4", "space_group": "P-4m2", "property": "electric field gradients and quadrupole couplings", "method": {"name": "r²SCAN", "program": "dft", "known_error": "These runs use's own PAW data, which differ from the ground state's."}, "notes": ["The gradients are for atoms at rest. Vzz is the tensor's principal value of largest size. A coupling is the size of eQVzz/h, for the isotope's tabulated quadrupole moment Q (Stone, IAEA, INDC(NDS)-0833, 2021). A site's number counts its element's sites in the structure's order.", "Spin–orbit coupling is left out, which can move the gradients at and beside Au. In our tests it moved some heavy elements' by next to nothing, and Bi's in Bi₂Se₃ by over half."], "caution": "Some of these results are doubtful; see the notes after them.", "values": {"sites": {"La": {"Vzz_1e21_V_per_m2": 3.82, "asymmetry": 0.0, "isotope": "139La", "quadrupole_coupling_size_MHz": 19.0, "highest_NQR_line_MHz": 4.07}, "Ag": {"Vzz_1e21_V_per_m2": -5.12, "asymmetry": 0.0}, "Au1": {"Vzz_1e21_V_per_m2": -12.4, "asymmetry": 0.0, "Vzz_axis": "along c", "isotope": "197Au", "quadrupole_coupling_size_MHz": 164, "highest_NQR_line_MHz": 82.0}, "Au2": {"Vzz_1e21_V_per_m2": -4.27, "asymmetry": 0.03, "Vzz_axis": "along c (towards a neighbouring Si)", "isotope": "197Au", "quadrupole_coupling_size_MHz": 56.5, "highest_NQR_line_MHz": 28.2}, "Si1": {"Vzz_1e21_V_per_m2": -3.55, "asymmetry": 0.0}, "Si2": {"Vzz_1e21_V_per_m2": -3.53, "asymmetry": 0.0}, "Si3": {"Vzz_1e21_V_per_m2": -1.04, "asymmetry": 0.37}}}, "structure": {"cell": {"a": 4.399, "c": 10.225}, "sites": [["La", "2g", 0, 0.5, 0.2537], ["Ag", "1a", 0, 0, 0], ["Au", "1b", 0.5, 0.5, 0], ["Au", "2g", 0, 0.5, 0.6215], ["Si", "1c", 0.5, 0.5, 0.5], ["Si", "1d", 0, 0, 0.5], ["Si", "2g", 0, 0.5, 0.8647]], "relaxed_in": "r²SCAN", "starting_structure": "a calculated one from the Alexandria database"}, "ground_state": {"method": "r²SCAN", "program": "dft", "energy_above_hull_meV_per_atom": 38, "magnetic_order": "none"}, "notes_on_the_results": {"notes": ["By Löwdin's projections in the DFT code, Au1's d orbitals hold 9.56 electrons, and dxy + dx²−y² − (dxz + dyz)/2 − dz² is +0.03, with z along the axis of Vzz; Au2's d orbitals hold 9.46 electrons, and dxy + dx²−y² − (dxz + dyz)/2 − dz² is 0.00, with z along the axis of Vzz. These counts move charge from anions to cations, so they compare only between sites with like neighbours, and to about 0.03 electron. A positive imbalance makes Vzz more positive, but uneven p orbitals, which aren't counted, often outweigh it.", "The gradient at Au1 and Au2 is less sure than the known error says. Those of linear gold(I) were 11 to 38% too small, and those of square-planar gold(III) up to 1.9 mm/s off, most of all where the measured one is near zero.", "At La, Ag, Si1, Si2 and Si3, a coarser mesh of k-points may change the gradient by up to a quarter, or by 0.04 × 10²¹ V/m² where it is small."]}, "run_times": {"this_property": ["r²SCAN single point with electric field gradients (10 atoms, 1,960 k-points): 2.6 min on 4 vCPUs (Intel Xeon).", "r²SCAN single point with electric field gradients on a coarser k-mesh as a check (10 atoms, 968 k-points): 42 s on 4 vCPUs (Intel Xeon).", "r²SCAN single point (10 atoms, 432 k-points): 28 s on 4 vCPUs (AMD EPYC).", "Together these used 15 vCPU-minutes."]}}